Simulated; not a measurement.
{"formula": "CePt2GaSi", "space_group": "P4/nmm", "property": "electric field gradients and quadrupole couplings", "method": {"name": "r²SCAN", "program": "dft", "known_error": "In our tests on 74 crystals, none a known magnet or with a U, 83 quadrupole couplings lay typically 10% from the measured ones, but small ones can be far off, and in four salts with nearly degenerate d orbitals Fe's Mössbauer splittings were mostly 1.6 to 3 times too large."}, "notes": ["Spin–orbit coupling is left out, which can move the gradients at and beside Ce and Pt. In our tests it moved some heavy elements' by next to nothing, and Bi's in Bi₂Se₃ by over half.", "The gradients are those of the magnetic state, whose order, uneven filling of the orbitals or slight distortion can give a site a gradient or an asymmetry that the structure's symmetry forbids.", "The remaining notes are on the crystal's structure and ground state.", "r²SCAN leaves the 4f electron of trivalent Ce at the Fermi level, which can make an insulator a metal. A partly filled 4f shell has several states in r²SCAN, and a calculation can end in one that is up to 0.1 eV per atom above the lowest.", "r²SCAN can give a metal moments that are too large, or that the real one lacks, and can choose the wrong order."], "caution": "Some of these results are doubtful; see the notes after them.", "values": {"sites": null}, "structure": {"origin_choice": 2, "cell": {"a": 4.266, "c": 10.11}, "sites": [["Ce", "2c", 0.25, 0.25, 0.2523], ["Pt", "2a", 0.75, 0.25, 0], ["Pt", "2c", 0.25, 0.25, 0.6418], ["Ga", "2b", 0.75, 0.25, 0.5], ["Si", "2c", 0.25, 0.25, 0.875]], "relaxed_in": "r²SCAN", "starting_structure": "a calculated one from the Open Quantum Materials Database"}, "ground_state": {"method": "r²SCAN", "program": "dft", "energy_above_hull_meV_per_atom": 0, "magnetic_order": "antiferromagnetic", "kind_of_order_is_decided_in_this_method": false}, "notes_on_the_results": {"notes": ["The gradients are for atoms at rest. Vzz is the tensor's principal value of largest size, in 10²¹ V/m², and η its asymmetry. A site's number counts its element's sites in the structure's order. None is given as a value, since a gradient at Pt didn't settle.", "The gradient at Pt1 didn't settle, since its Vzz of about −0.71 changes by 0.78 on a coarser mesh of k-points.", "At Pt2, Vzz = −3.67 along c (towards a neighbouring Si) and η = 0.00. A coarser mesh of k-points changes it by 13%.", "By Löwdin's projections, Pt2's d orbitals hold 8.94 electrons, and dxy + dx²−y² − (dxz + dyz)/2 − dz² is +0.02, with z along the axis of Vzz. These counts move charge from anions to cations, so they compare only between sites with like neighbours, and to about 0.03 electron. A positive imbalance makes Vzz more positive, but uneven p orbitals, which aren't counted, often outweigh it.", "Vzz at other sites: Ce +8.33, Ga −2.70, Si −1.20. Vzz at Ce is unsure, since the f shell may be partly filled, and this calculation can't be relied on for which of its orbitals are filled.", "At another element's site that isn't called unsure, a coarser mesh of k-points may change the gradient by up to a quarter, or by 0.04 × 10²¹ V/m² where it is small.", "The remaining notes are on the crystal's structure and ground state.", "The magnetic order is undecided, since the lowest states are too close to rank with confidence."]}, "run_times": {"this_property": ["r²SCAN single point with electric field gradients (20 atoms, 512 k-points, spin-polarised, 800 eV cutoff): 30 min on 16 vCPUs (AMD EPYC).", "r²SCAN single point with electric field gradients (20 atoms, 240 k-points, spin-polarised, 800 eV cutoff): 3.6 min on 32 vCPUs (Intel Xeon).", "r²SCAN single point (20 atoms, 256 k-points, spin-polarised): 4.2 min on 16 vCPUs (Intel Xeon).", "Together these used 11 vCPU-hours."]}}